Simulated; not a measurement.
{"formula": "Cr2RuSe4", "space_group": "P-1", "property": "Mössbauer parameters", "of": {"nucleus": "99Ru"}, "method": {"name": "r²SCAN", "program": "dft", "known_error": "In our tests its isomer shifts missed 11 measured ones by 0.06 mm/s on average, of a range of 1.9."}, "notes": ["The parameters are for atoms at rest. Velocities are for the γ ray of 89.4 keV. The coupling is eQVzz, for the excited level's tabulated quadrupole moment Q of +231 mb (Stone, IAEA, INDC(NDS)-0833, 2021).", "The hyperfine field rests on the calculated magnetic order, leaves out its orbital and dipolar parts, which can be as large, and isn't given as a value. In our tests on two oxides, with parallel spins, it was 0.9 and 2.9 times the measured one.", "The isomer shift is against Ru metal, from the density at the nucleus by a straight line that is fitted to the measured shifts of 11 sites. Four of those are complex ions, which we calculated in salts of our own choice. We haven't compared this nucleus's calculated couplings with measured ones.", "The gradients are those of the magnetic state, whose order, uneven filling of the orbitals or slight distortion can give a site a gradient or an asymmetry that the structure's symmetry forbids.", "The remaining notes are on the crystal's structure and ground state.", "r²SCAN can choose the wrong magnetic order, or give one to a crystal that really has none."], "caution": "The crystal's structure or ground state is in some doubt; see the notes after the results.", "structure": {"cell": {"a": 6.679, "b": 6.687, "c": 6.516, "alpha": 93.64, "beta": 93.17, "gamma": 93.17}, "sites": [["Cr", "2i", 0.0915, 0.2827, 0.4469], ["Cr", "2i", 0.2836, 0.9556, 0.5979], ["Ru", "2i", 0.0484, 0.9141, 0.2468], ["Se", "2i", 0.1219, 0.7837, 0.8764], ["Se", "2i", 0.2279, 0.6325, 0.3863], ["Se", "2i", 0.2774, 0.2817, 0.7811], ["Se", "2i", 0.368, 0.1268, 0.2759]], "relaxed_in": "r²SCAN", "starting_structure": "a guess, made by putting other elements into another crystal's structure, and relaxing or resizing it with learned potentials"}, "values": {"sites": {"Ru": {"isomer_shift_mm_per_s": -0.42, "quadrupole_coupling_mm_per_s": 0.56, "Vzz_1e21_V_per_m2": 7.27, "asymmetry": 0.37, "Vzz_axis": "towards a neighbouring Se", "contact_hyperfine_field_T": null}}}, "ground_state": {"method": "r²SCAN", "program": "dft", "energy_above_hull_meV_per_atom": 106, "magnetic_order": "antiferromagnetic"}, "notes_on_the_results": {"notes": ["At Ru the calculation gives a contact hyperfine field of size 0.3 T.", "By Löwdin's projections, Ru's d orbitals hold 7.22 electrons, and dxy + dx²−y² − (dxz + dyz)/2 − dz² is +0.02, with z along the axis of Vzz. These counts move charge from anions to cations, so they compare only between sites with like neighbours, and to about 0.03 electron. A positive imbalance makes Vzz more positive, but uneven p orbitals, which aren't counted, often outweigh it.", "The remaining notes are on the crystal's structure and ground state.", "Calculated moments can open a gap as narrow as this crystal's in one that is really a metal, as r²SCAN's do in TaSe₂, though a real gap may also be wider."]}, "run_times": {"this_property": ["r²SCAN single point with electric field gradients (28 atoms, 64 k-points, spin-polarised): 88 s on 16 vCPUs (AMD EPYC).", "r²SCAN single point (28 atoms, 64 k-points, spin-polarised): 1.8 min on 16 vCPUs (AMD EPYC).", "Together these used 52 vCPU-minutes."]}}